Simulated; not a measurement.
{"formula": "RbPd2O3", "space_group": "R-3m", "property": "refractive index and optical absorption", "method": {"name": "r²SCAN by independent particles, moved to HSE06's gap, without excitons, local fields, phonons or spin–orbit coupling", "program": "dft", "known_error": "In our tests on 54 crystals with direct gaps over 1.2 eV, it missed the refractive index measured below the gap by 3% on average, while Abbe numbers were about a quarter too high, and absorption near the edge was often only half the measured."}, "notes": ["The onsets share the error of HSE06's gap. We have no test on such crystals, and in our tests on nine compounds of Pd, Pt or Ir without moments, none an oxide, fluoride or chloride, HSE06 missed the measured gap by 0.3 eV on average, either way.", "Coordinates of k are in the reciprocal axes of the conventional cell."], "caution": "Some of these results are doubtful; see the notes after them.", "structure": {"cell": {"a": 6.157, "c": 19.263}, "sites": [["Rb", "6c", 0, 0, 0.1703], ["Pd", "3a", 0, 0, 0], ["Pd", "9e", 0.5, 0, 0], ["O", "18h", 0.1666, 0.8334, 0.7181]], "relaxed_in": "r²SCAN", "starting_structure": "a calculated one, made by putting other elements into a structure from the Materials Project or the Crystallography Open Database and relaxing it with the learned potential PET-OMat"}, "values": {"refractive_index_at_long_wavelengths": 2.27, "electronic_permittivity": 5.17, "refractive_index_at_589_nm": 2.56, "refractive_index_at_589_nm_by_polarisation": {"across c": 2.77, "along c": 2.08}, "birefringence_at_long_wavelengths": 0.447, "birefringence_at_589_nm": 0.686, "abbe_number": null, "onset_of_direct_absorption_at_1_per_μm_eV": 2.15, "onset_above_band_gap_eV": 0.28, "onset_of_direct_absorption_at_10_per_μm_eV": 2.76, "direct_absorption_at_589_nm_per_μm": 0, "efficiency_of_an_ideal_solar_cell_0.5_μm_thick_by_direct_absorption_percent": 12.3}, "ground_state": {"method": "r²SCAN", "program": "dft", "energy_above_hull_meV_per_atom": 0, "magnetic_order": "none"}, "notes_on_the_results": {"notes": ["Every transition is moved up by 1.19 eV, which makes the least direct gap 2.15 eV, as in HSE06. The band gap in HSE06 is 1.87 eV, and without phonons nothing is absorbed between the two.", "The transition across r²SCAN's least direct gap, at a point near k = (0.38, 0, 0.11), is forbidden or nearly so: its Kane energy 2|p|²/m is under 0.01 eV. No transition at that point up to 3.0 eV higher has a mean Kane energy of 1 eV.", "The polarisations' onsets lie close together: their spread, from where one reaches 1 per μm to where all do, is 0.06 eV.", "Up to 9 eV, the mean ε₂, smoothed by 0.1 eV, has 5 peaks, of which the lowest in energy and the most prominent are 0.51 at 2.3 eV, 7.0 at 4.0 eV, 8.3 at 5.2 eV and 6.2 at 6.7 eV.", "The mean index rises by 0.2040 from 656 to 486 nm, for an Abbe number of 7.7, which doesn't count, since the crystal absorbs at or near those wavelengths.", "Sunlight (AM1.5G) offers 17.7 mA/cm² above the band gap of 1.87 eV, of which a film 500 nm thick on a mirror, with no reflection at its front, absorbs 8.6 by direct transitions. With only the radiative loss of a perfect absorber with that gap, a film's efficiency would be 12.3%. That is as uncertain as the absorption near the edge.", "The shift exceeds the gap that it corrects, so the strength of the absorption near the edge is uncertain.", "Spin–orbit coupling, which is left out, narrows the band gap by 0.12 eV, but hardly changes the least direct one.", "The remaining notes are on the crystal's structure and ground state.", "In our tests on compounds of Rh, Ir, Pd, Pt or Au with oxygen or a halogen, so narrow a gap in r²SCAN was typically 45 to 65% narrower than HSE06's, which may itself be too wide."]}, "run_times": {"this_property": ["HSE06 single point with band energies (12 atoms, 108 k-points, bands at 4 k-points): 47 s on 16 vCPUs (Intel Xeon).", "r²SCAN single point with independent-particle optics (12 atoms, 196 k-points, 126 bands, k·p interpolation between the k-points): 99 s on 4 vCPUs (Intel Xeon).", "r²SCAN single point with independent-particle optics (12 atoms, 196 k-points, 1 k-point for the optics, 37 empty bands): 33 s on 4 vCPUs (Intel Xeon).", "Together these used 21 vCPU-minutes."]}}